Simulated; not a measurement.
{"formula": "Ca3MgTe4", "space_group": "Cmmm", "property": "band gap", "method": {"name": "HSE06, without phonons or spin–orbit coupling, but for the values that name the coupling", "program": "dft", "known_error": "In our tests on 150 semiconductors to which it gave 1 to 4 eV, HSE06 missed the measured gap by 0.3 eV on average, and was up to about 1 eV too narrow in ionic ones."}, "notes": ["The change that spin–orbit coupling makes to the gap is from HSE06 made self-consistent with it.", "In our tests on 16 gaps under 4 eV, HSE06 with the coupling was 0.2 eV narrower than measured on average, and it can be 1 eV narrower in an ionic crystal.", "Coordinates of k are in the reciprocal axes of the conventional cell."], "structure": {"cell": {"a": 8.832, "b": 12.506, "c": 4.417}, "sites": [["Ca", "2a", 0, 0, 0], ["Ca", "4f", 0.25, 0.25, 0.5], ["Mg", "2b", 0.5, 0, 0], ["Te", "4h", 0.2632, 0, 0.5], ["Te", "4i", 0, 0.2558, 0]], "relaxed_in": "r²SCAN+rVV10", "starting_structure": "a calculated one, made by putting other elements into a structure from the Materials Project or the Crystallography Open Database and relaxing it with the learned potential PET-OMat"}, "values": {"band_gap_eV": 2.23, "gap_type": "indirect", "valence_top_at": "Γ", "conduction_bottom_at": "zone-boundary point k = (0, 1, 0.5)", "least_direct_gap_eV": 2.4, "least_direct_gap_at": "Γ", "band_gap_with_spin_orbit_eV": 1.93, "least_direct_gap_with_spin_orbit_eV": 2.1}, "ground_state": {"method": "r²SCAN+rVV10", "program": "dft", "energy_above_hull_meV_per_atom": 30, "band_gap_eV": 2.0, "band_gap_with_spin_orbit_eV": 1.73, "magnetic_order": "none"}, "run_times": {"this_property": ["HSE06 single point with band energies (8 atoms, 45 k-points, bands at 2 k-points): 22 s on 16 vCPUs (Intel Xeon).", "HSE06 single point (8 atoms, 16 k-points): 22 s on 16 vCPUs (Intel Xeon).", "HSE06+SOC single point (8 atoms, 16 k-points): 46 s on 16 vCPUs (Intel Xeon).", "Together these used 24 vCPU-minutes."]}}